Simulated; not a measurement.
{"material": "amorphous Al₀.₆Lu₀.₄O₁.₅ on GaSb", "family": "amorphous insulators on silicon, germanium and other cubic channels", "design": {"channel": "GaSb", "host": "Al", "guest": "Lu", "share": 0.4, "nitrogen": 0}, "what": "one periodic stack of amorphous Al₀.₆Lu₀.₄O₁.₅ and GaSb(001), with two interfaces", "formula": "Al41Ga48Lu27O114Sb40", "method": "A stack is periodic, with two abrupt interfaces on GaSb(001), and has no native oxide, interlayer, hydrogen or fixed charge. Both of the channel's faces end in Ga. The insulator has just enough extra anions to take the electrons of the faces' cut bonds. The insulator was melted and quenched between the faces by the learned potential PET-MAD, with every mass set to 25 u, under restraints that keep the channel whole, its back bonds free of anions, the anions apart and the film unpolarised. Then r²SCAN relaxed it for up to about eight steps at one k-point, with the channel's inner planes held, and lined up the two sides by the potentials at their atoms. The insulator's edges are medians over 6 cells of the glass alone, which PET-MAD quenched and r²SCAN relaxed. They are from PBE0 with 1/ε∞ of exact exchange, in one snapshot of PET-MAD's zero-point and 300 K vibrations. The channel's edges are HSE06's at r²SCAN's lattice, with the valence edge raised as spin–orbit coupling raises r²SCAN's. The code is our DFT code, but for the channel's lattice and spin–orbit shift and the glass's ε∞, which are VASP's.", "check_against_measurements": {"summary": "This method failed its check, against internal photoemission from one group on 12 channels and photoemission from seven groups on silicon. Between channels, a change in the insulator's conduction edge over the channel's valence edge was 0.68 eV off (root mean square), where 0.5 was allowed and predicting no change gives 0.70. A change of insulator was 0.69 eV off for electrons, against 0.64, and 0.87 for holes, against 0.92. Without silica, both were about twice as far off as predicting no change. Against internal photoemission, the conduction edges of insulators other than silica lay 0.5 eV too low on silicon, on average, and 0.5 eV too high on germanium. Barriers for holes were 0.7 eV too high on average, and Al₂O₃'s and HfO₂'s on silicon 0.9 to 2.3 eV too high. Nine of the alloy channels weren't compared, SiGe among them. The channel's gap, which the barrier for electrons subtracts, is unchecked, as are the density, the permittivity and the bonds.", "properties": {}}, "caveats": ["The potential feels no long-range field, and it sets where the ions near the interface end up, and so the interface's dipole. Melting eight pairs again in r²SCAN moved their mean barriers by up to 0.7 eV, and the standard errors leave that out.", "A stack has a gap if r²SCAN gives it over 0.3 eV at its one k-point. The others are averaged in, and the mean is unsound if they are the majority.", "By our own rule, a cell is partly crystallised if its cations' strongest Bragg peak is over half a perfect crystal's. Glassy ones have 0.15 to 0.4 of it, and some lie between.", "The hybrid's gaps of these glasses can miss those of real films by about 2 eV either way. Silica's is 9.9 eV against a measured 8.9 (Afanas'ev and Stesmans, 2000)."], "against_photoemission": "This very pair wasn't compared. In the check's Al₂O₃ on GaSb, the insulator's conduction edge over the channel's valence edge is within 0.1 eV of one group's measured value, and the barrier for holes is 1.14 eV above what follows from that group's gap of the insulator. This design may miss by another amount.", "this_stack": {"electron_barrier_ev": 2.207, "hole_barrier_ev": 3.753, "r2scan_gap_at_one_k_point_ev": 1.112}, "mean_of_all_stacks": {"electron_barrier_ev": 2.357, "hole_barrier_ev": 3.603, "percent_with_a_gap": 100.0}, "partly_crystallised": false, "strongest_bragg_peak_of_the_cations": 0.152, "mean_atom_of_the_channel_faces": {"bonds_to_insulator_anions": 2.062, "bonds_to_insulator_cations": 0.125, "bonds_along_the_face": 0.0, "share_with_under_four_bonds": 0.0}, "largest_force_left_ev_angstrom": 0.16, "quench_ps": 14.1, "structure_from_learned_potential": {"lattice_angstrom": [[12.272, 0.0, 0.0], [0.0, 12.272, 0.0], [0.0, 0.0, 32.921]], "sites_fractional": [["Ga", 0.9908, 0.9809, 0.4662], ["Ga", 0.3003, 0.281, 0.4628], ["Ga", 0.9969, 0.4984, 0.4755], ["Ga", 0.2599, 0.7905, 0.469], ["Ga", 0.514, 0.9895, 0.4867], ["Ga", 0.7151, 0.2036, 0.4653], ["Ga", 0.4949, 0.4769, 0.4546], ["Ga", 0.7714, 0.7992, 0.4578], ["Sb", 0.1289, 0.3808, 0.424], ["Sb", 0.3928, 0.1178, 0.4235], ["Sb", 0.1289, 0.8823, 0.4162], ["Sb", 0.3738, 0.6363, 0.4237], ["Sb", 0.6306, 0.3564, 0.4143], ["Sb", 0.8772, 0.1219, 0.4216], ["Sb", 0.6145, 0.8929, 0.4188], ["Sb", 0.8817, 0.6295, 0.4226], ["Ga", 0.0022, 0.2529, 0.3751], ["Ga", 0.2566, 0.0093, 0.3732], ["Ga", 0.0032, 0.7521, 0.3727], ["Ga", 0.2518, 0.5074, 0.3752], ["Ga", 0.496, 0.2429, 0.3707], ["Ga", 0.7515, 0.0031, 0.3726], ["Ga", 0.5017, 0.7512, 0.3739], ["Ga", 0.7551, 0.5011, 0.3738], ["Sb", 0.125, 0.125, 0.3262], ["Sb", 0.375, 0.375, 0.3262], ["Sb", 0.125, 0.625, 0.3262], ["Sb", 0.375, 0.875, 0.3262], ["Sb", 0.625, 0.125, 0.3262], ["Sb", 0.875, 0.375, 0.3262], ["Sb", 0.625, 0.625, 0.3262], ["Sb", 0.875, 0.875, 0.3262], ["Ga", 0.0, 0.0, 0.2796], ["Ga", 0.25, 0.25, 0.2796], ["Ga", 0.0, 0.5, 0.2796], ["Ga", 0.25, 0.75, 0.2796], ["Ga", 0.5, 0.0, 0.2796], ["Ga", 0.75, 0.25, 0.2796], ["Ga", 0.5, 0.5, 0.2796], ["Ga", 0.75, 0.75, 0.2796], ["Sb", 0.125, 0.375, 0.233], ["Sb", 0.375, 0.125, 0.233], ["Sb", 0.125, 0.875, 0.233], ["Sb", 0.375, 0.625, 0.233], ["Sb", 0.625, 0.375, 0.233], ["Sb", 0.875, 0.125, 0.233], ["Sb", 0.625, 0.875, 0.233], ["Sb", 0.875, 0.625, 0.233], ["Ga", 0.0, 0.25, 0.1864], ["Ga", 0.25, 0.0, 0.1864], ["Ga", 0.0, 0.75, 0.1864], ["Ga", 0.25, 0.5, 0.1864], ["Ga", 0.5, 0.25, 0.1864], ["Ga", 0.75, 0.0, 0.1864], ["Ga", 0.5, 0.75, 0.1864], ["Ga", 0.75, 0.5, 0.1864], ["Sb", 0.125, 0.125, 0.1398], ["Sb", 0.375, 0.375, 0.1398], ["Sb", 0.125, 0.625, 0.1398], ["Sb", 0.375, 0.875, 0.1398], ["Sb", 0.625, 0.125, 0.1398], ["Sb", 0.875, 0.375, 0.1398], ["Sb", 0.625, 0.625, 0.1398], ["Sb", 0.875, 0.875, 0.1398], ["Ga", 0.9875, 0.0063, 0.0943], ["Ga", 0.2431, 0.2598, 0.0908], ["Ga", 0.9976, 0.5008, 0.0913], ["Ga", 0.2537, 0.749, 0.0936], ["Ga", 0.4967, 0.9982, 0.0917], ["Ga", 0.752, 0.2519, 0.0954], ["Ga", 0.4981, 0.4994, 0.0949], ["Ga", 0.7544, 0.7531, 0.0904], ["Sb", 0.1097, 0.3774, 0.0403], ["Sb", 0.3747, 0.1339, 0.0468], ["Sb", 0.1142, 0.8718, 0.0523], ["Sb", 0.3845, 0.6249, 0.0465], ["Sb", 0.6298, 0.3786, 0.0497], ["Sb", 0.8569, 0.1244, 0.0467], ["Sb", 0.6241, 0.8748, 0.0434], ["Sb", 0.8922, 0.6376, 0.0414], ["Ga", 0.9904, 0.2171, 0.995], ["Ga", 0.2051, 0.0328, 0.0141], ["Ga", 0.0565, 0.7401, 0.9907], ["Ga", 0.2348, 0.5269, 0.0026], ["Ga", 0.5304, 0.237, 0.0035], ["Ga", 0.7103, 0.0278, 0.9951], ["Ga", 0.5371, 0.7178, 0.9977], ["Ga", 0.7373, 0.5236, 0.0065], ["O", 0.4333, 0.9505, 0.9083], ["O", 0.9067, 0.2324, 0.8488], ["Lu", 0.2187, 0.5708, 0.9107], ["O", 0.7242, 0.7429, 0.5082], ["O", 0.1366, 0.6778, 0.5852], ["O", 0.5357, 0.2521, 0.5621], ["Al", 0.9457, 0.4881, 0.7588], ["Lu", 0.9124, 0.5904, 0.6658], ["O", 0.3454, 0.9022, 0.4919], ["O", 0.9518, 0.4631, 0.7062], ["Lu", 0.2264, 0.2653, 0.867], ["Al", 0.4997, 0.5944, 0.8724], ["Al", 0.302, 0.3981, 0.6238], ["O", 0.0579, 0.2176, 0.7456], ["Lu", 0.5769, 0.9046, 0.7251], ["O", 0.5382, 0.8627, 0.5195], ["Lu", 0.2303, 0.2149, 0.7583], ["Al", 0.3518, 0.0504, 0.6833], ["O", 0.3888, 0.3093, 0.8882], ["Al", 0.9592, 0.6434, 0.8073], ["Lu", 0.193, 0.6774, 0.6495], ["Al", 0.4088, 0.8824, 0.5476], ["Lu", 0.4995, 0.4068, 0.5396], ["O", 0.4097, 0.941, 0.7074], ["Al", 0.711, 0.5785, 0.9272], ["Al", 0.2876, 0.5032, 0.7082], ["Lu", 0.5423, 0.6259, 0.7195], ["Al", 0.1718, 0.0051, 0.8033], ["Al", 0.4443, 0.2549, 0.8414], ["Al", 0.1541, 0.7987, 0.5557], ["Lu", 0.1154, 0.3264, 0.5359], ["O", 0.7982, 0.6746, 0.9036], ["Lu", 0.4704, 0.1453, 0.9222], ["O", 0.6968, 0.3049, 0.9054], ["O", 0.4703, 0.3047, 0.9584], ["O", 0.6386, 0.0557, 0.6977], ["O", 0.9881, 0.7232, 0.85], ["Lu", 0.4645, 0.418, 0.7743], ["O", 0.6431, 0.6207, 0.9738], ["Lu", 0.9286, 0.1553, 0.7909], ["Al", 0.7988, 0.7429, 0.751], ["O", 0.515, 0.737, 0.8762], ["O", 0.504, 0.3023, 0.728], ["O", 0.2446, 0.1216, 0.5795], ["Al", 0.9484, 0.7131, 0.9014], ["O", 0.7581, 0.8889, 0.7445], ["O", 0.1611, 0.7494, 0.5065], ["Al", 0.4935, 0.4876, 0.6331], ["Al", 0.9238, 0.2145, 0.6132], ["Al", 0.7591, 0.9499, 0.6039], ["Lu", 0.1517, 0.0576, 0.9242], ["Lu", 0.6826, 0.5613, 0.7991], ["O", 0.8168, 0.1632, 0.739], ["O", 0.3266, 0.2607, 0.6401], ["O", 0.781, 0.4716, 0.9542], ["O", 0.2307, 0.9493, 0.9687], ["O", 0.7213, 0.8269, 0.5814], ["O", 0.2238, 0.9308, 0.8854], ["O", 0.9151, 0.6462, 0.5431], ["O", 0.5116, 0.5884, 0.8192], ["Al", 0.7211, 0.9254, 0.7967], ["O", 0.0262, 0.2978, 0.6454], ["Al", 0.2442, 0.8278, 0.8476], ["O", 0.4016, 0.4318, 0.6677], ["Al", 0.3454, 0.8122, 0.7108], ["Lu", 0.6611, 0.2327, 0.7166], ["Al", 0.5851, 0.0864, 0.6501], ["O", 0.5494, 0.3451, 0.8315], ["O", 0.9107, 0.3587, 0.7794], ["Lu", 0.0798, 0.7368, 0.7347], ["O", 0.5808, 0.9396, 0.7882], ["Lu", 0.5098, 0.7891, 0.8101], ["Al", 0.0203, 0.4831, 0.8806], ["O", 0.1556, 0.4346, 0.8764], ["O", 0.7628, 0.3379, 0.6818], ["O", 0.8004, 0.8982, 0.6509], ["O", 0.8863, 0.1454, 0.6601], ["O", 0.2762, 0.3647, 0.724], ["O", 0.6259, 0.6259, 0.5628], ["Lu", 0.1615, 0.1669, 0.631], ["Al", 0.9937, 0.0117, 0.562], ["Al", 0.6986, 0.3182, 0.6352], ["Lu", 0.9607, 0.894, 0.8266], ["O", 0.8484, 0.0007, 0.5661], ["Lu", 0.9285, 0.2808, 0.7056], ["O", 0.3049, 0.1252, 0.9085], ["Al", 0.4864, 0.7522, 0.6366], ["O", 0.9614, 0.5085, 0.8328], ["Lu", 0.3002, 0.831, 0.9344], ["O", 0.7694, 0.6408, 0.6302], ["Al", 0.6141, 0.7701, 0.5512], ["O", 0.2028, 0.0392, 0.7537], ["Al", 0.7409, 0.7659, 0.6576], ["Lu", 0.2431, 0.0427, 0.5226], ["O", 0.2106, 0.0367, 0.6694], ["O", 0.8733, 0.4355, 0.4972], ["Lu", 0.4086, 0.1539, 0.5896], ["O", 0.7494, 0.4261, 0.8328], ["O", 0.3691, 0.8871, 0.8311], ["O", 0.6137, 0.4883, 0.7503], ["O", 0.4456, 0.0615, 0.6418], ["O", 0.5999, 0.7974, 0.6689], ["O", 0.4495, 0.7653, 0.7445], ["Al", 0.9584, 0.1855, 0.8969], ["O", 0.812, 0.7078, 0.6996], ["O", 0.2297, 0.2202, 0.507], ["Al", 0.7007, 0.5525, 0.5983], ["O", 0.7603, 0.2585, 0.5156], ["O", 0.2556, 0.0964, 0.8308], ["Al", 0.3864, 0.2973, 0.6946], ["O", 0.7746, 0.4663, 0.5657], ["O", 0.2058, 0.4858, 0.6521], ["O", 0.0964, 0.213, 0.8999], ["O", 0.9764, 0.0431, 0.9091], ["O", 0.9109, 0.3979, 0.8919], ["O", 0.3993, 0.3832, 0.4874], ["O", 0.0231, 0.1132, 0.5971], ["O", 0.5968, 0.1188, 0.9752], ["Al", 0.6499, 0.3861, 0.8667], ["O", 0.0582, 0.037, 0.5139], ["O", 0.0371, 0.7026, 0.6737], ["O", 0.2683, 0.883, 0.5648], ["O", 0.93, 0.7751, 0.7766], ["O", 0.4043, 0.4579, 0.5914], ["O", 0.1825, 0.3596, 0.5931], ["O", 0.4859, 0.7968, 0.586], ["Al", 0.0338, 0.5894, 0.5641], ["O", 0.2198, 0.6289, 0.711], ["O", 0.4587, 0.7756, 0.9553], ["O", 0.5946, 0.4958, 0.4976], ["O", 0.6243, 0.4397, 0.6201], ["O", 0.8866, 0.8782, 0.4832], ["Lu", 0.8508, 0.0097, 0.701], ["O", 0.904, 0.2414, 0.9461], ["O", 0.2579, 0.7204, 0.8823], ["O", 0.2066, 0.8433, 0.7143], ["O", 0.0414, 0.0458, 0.8166], ["Al", 0.0877, 0.4195, 0.6289], ["O", 0.5955, 0.2287, 0.6516], ["O", 0.7116, 0.8095, 0.8311], ["O", 0.08, 0.4959, 0.5252], ["O", 0.2795, 0.4511, 0.9566], ["O", 0.3385, 0.2933, 0.8075], ["O", 0.0294, 0.8721, 0.5665], ["O", 0.4695, 0.1212, 0.8575], ["O", 0.5216, 0.6158, 0.6497], ["O", 0.6283, 0.0959, 0.494], ["Lu", 0.675, 0.1517, 0.5541], ["Al", 0.7441, 0.8048, 0.8829], ["O", 0.8755, 0.8617, 0.8866], ["O", 0.3565, 0.7586, 0.66], ["O", 0.184, 0.6611, 0.9728], ["O", 0.6544, 0.7095, 0.7615], ["O", 0.4275, 0.0335, 0.5415], ["O", 0.6606, 0.867, 0.9172], ["Al", 0.842, 0.3536, 0.5424], ["O", 0.9918, 0.8048, 0.9443], ["O", 0.8304, 0.0057, 0.8102], ["O", 0.0323, 0.5959, 0.9127], ["Al", 0.3525, 0.018, 0.8643], ["O", 0.9626, 0.2964, 0.5629], ["Al", 0.1437, 0.9743, 0.712], ["O", 0.6518, 0.0426, 0.6063], ["Al", 0.5261, 0.8405, 0.9135], ["Al", 0.8173, 0.349, 0.9279], ["Lu", 0.7523, 0.5676, 0.5123], ["O", 0.0481, 0.5903, 0.7686], ["Al", 0.8831, 0.3774, 0.834], ["O", 0.8416, 0.5941, 0.7747], ["Al", 0.9101, 0.932, 0.9316], ["O", 0.8217, 0.9722, 0.9675], ["O", 0.1057, 0.1225, 0.9854], ["Lu", 0.8706, 0.8095, 0.543], ["O", 0.4024, 0.5414, 0.7374], ["O", 0.7827, 0.2577, 0.5973], ["Al", 0.3952, 0.4022, 0.9298], ["O", 0.3463, 0.1671, 0.7123], ["O", 0.0011, 0.5204, 0.6116], ["O", 0.4026, 0.5285, 0.9022], ["O", 0.1489, 0.8598, 0.8097], ["O", 0.0061, 0.9487, 0.7156], ["O", 0.622, 0.523, 0.8898]]}, "structure_after_r2scan": {"lattice_angstrom": [[12.272, 0.0, 0.0], [0.0, 12.272, 0.0], [0.0, 0.0, 32.921]], "sites_fractional": [["Ga", 0.9926, 0.9707, 0.4659], ["Ga", 0.3003, 0.2733, 0.462], ["Ga", 0.9913, 0.4763, 0.4754], ["Ga", 0.2703, 0.792, 0.4649], ["Ga", 0.5115, 0.9572, 0.4791], ["Ga", 0.706, 0.189, 0.4641], ["Ga", 0.4958, 0.4681, 0.4533], ["Ga", 0.7765, 0.7817, 0.4568], ["Sb", 0.1294, 0.3724, 0.4236], ["Sb", 0.395, 0.1178, 0.4207], ["Sb", 0.1311, 0.8806, 0.4145], ["Sb", 0.3777, 0.6307, 0.4234], ["Sb", 0.631, 0.349, 0.4133], ["Sb", 0.8765, 0.1157, 0.4229], ["Sb", 0.6226, 0.8758, 0.4165], ["Sb", 0.8874, 0.6181, 0.4223], ["Ga", 0.0002, 0.2489, 0.3751], ["Ga", 0.2571, 0.0115, 0.3724], ["Ga", 0.0025, 0.7495, 0.3726], ["Ga", 0.2499, 0.5051, 0.3754], ["Ga", 0.4943, 0.2423, 0.3689], ["Ga", 0.7516, 0.0021, 0.3724], ["Ga", 0.4985, 0.7457, 0.3723], ["Ga", 0.7539, 0.4988, 0.374], ["Sb", 0.125, 0.125, 0.3262], ["Sb", 0.375, 0.375, 0.3262], ["Sb", 0.125, 0.625, 0.3262], ["Sb", 0.375, 0.875, 0.3262], ["Sb", 0.625, 0.125, 0.3262], ["Sb", 0.875, 0.375, 0.3262], ["Sb", 0.625, 0.625, 0.3262], ["Sb", 0.875, 0.875, 0.3262], ["Ga", 0.0, 0.0, 0.2796], ["Ga", 0.25, 0.25, 0.2796], ["Ga", 0.0, 0.5, 0.2796], ["Ga", 0.25, 0.75, 0.2796], ["Ga", 0.5, 0.0, 0.2796], ["Ga", 0.75, 0.25, 0.2796], ["Ga", 0.5, 0.5, 0.2796], ["Ga", 0.75, 0.75, 0.2796], ["Sb", 0.125, 0.375, 0.233], ["Sb", 0.375, 0.125, 0.233], ["Sb", 0.125, 0.875, 0.233], ["Sb", 0.375, 0.625, 0.233], ["Sb", 0.625, 0.375, 0.233], ["Sb", 0.875, 0.125, 0.233], ["Sb", 0.625, 0.875, 0.233], ["Sb", 0.875, 0.625, 0.233], ["Ga", 0.0, 0.25, 0.1864], ["Ga", 0.25, 0.0, 0.1864], ["Ga", 0.0, 0.75, 0.1864], ["Ga", 0.25, 0.5, 0.1864], ["Ga", 0.5, 0.25, 0.1864], ["Ga", 0.75, 0.0, 0.1864], ["Ga", 0.5, 0.75, 0.1864], ["Ga", 0.75, 0.5, 0.1864], ["Sb", 0.125, 0.125, 0.1398], ["Sb", 0.375, 0.375, 0.1398], ["Sb", 0.125, 0.625, 0.1398], ["Sb", 0.375, 0.875, 0.1398], ["Sb", 0.625, 0.125, 0.1398], ["Sb", 0.875, 0.375, 0.1398], ["Sb", 0.625, 0.625, 0.1398], ["Sb", 0.875, 0.875, 0.1398], ["Ga", 0.9869, 0.0049, 0.0939], ["Ga", 0.2431, 0.2593, 0.0917], ["Ga", 0.9966, 0.5011, 0.0918], ["Ga", 0.2537, 0.7494, 0.0936], ["Ga", 0.4959, 0.9983, 0.0924], ["Ga", 0.7527, 0.2516, 0.0954], ["Ga", 0.4983, 0.4994, 0.0946], ["Ga", 0.754, 0.7544, 0.091], ["Sb", 0.1077, 0.3742, 0.0414], ["Sb", 0.3741, 0.1332, 0.0477], ["Sb", 0.1125, 0.8689, 0.0521], ["Sb", 0.3835, 0.6245, 0.0462], ["Sb", 0.6295, 0.3769, 0.0494], ["Sb", 0.8549, 0.1218, 0.0462], ["Sb", 0.6222, 0.8743, 0.0445], ["Sb", 0.8914, 0.6386, 0.0421], ["Ga", 0.9914, 0.2167, 0.9961], ["Ga", 0.2055, 0.0313, 0.0156], ["Ga", 0.0534, 0.7344, 0.9913], ["Ga", 0.2334, 0.5211, 0.0047], ["Ga", 0.53, 0.2342, 0.0039], ["Ga", 0.7084, 0.0239, 0.9955], ["Ga", 0.5368, 0.7178, 0.9984], ["Ga", 0.7377, 0.5236, 0.0075], ["O", 0.4304, 0.95, 0.9082], ["O", 0.8979, 0.226, 0.8502], ["Lu", 0.2159, 0.5677, 0.9134], ["O", 0.7242, 0.7286, 0.5071], ["O", 0.1391, 0.6596, 0.5809], ["O", 0.5243, 0.243, 0.56], ["Al", 0.9392, 0.4757, 0.7587], ["Lu", 0.9097, 0.5733, 0.664], ["O", 0.3536, 0.9147, 0.4838], ["O", 0.9427, 0.4487, 0.7061], ["Lu", 0.2239, 0.2638, 0.8679], ["Al", 0.4963, 0.5924, 0.8739], ["Al", 0.2938, 0.385, 0.6236], ["O", 0.0523, 0.2063, 0.7454], ["Lu", 0.5759, 0.887, 0.7255], ["O", 0.5328, 0.846, 0.52], ["Lu", 0.2258, 0.2023, 0.7598], ["Al", 0.3503, 0.0379, 0.6845], ["O", 0.3863, 0.3084, 0.8893], ["Al", 0.9593, 0.6329, 0.8063], ["Lu", 0.1927, 0.6565, 0.6463], ["Al", 0.4212, 0.8775, 0.555], ["Lu", 0.4957, 0.3998, 0.5387], ["O", 0.4082, 0.9265, 0.7076], ["Al", 0.7102, 0.5775, 0.9285], ["Al", 0.2874, 0.4898, 0.7099], ["Lu", 0.5402, 0.6115, 0.7202], ["Al", 0.1638, 0.9985, 0.8043], ["Al", 0.4416, 0.2525, 0.843], ["Al", 0.1611, 0.7822, 0.5522], ["Lu", 0.1106, 0.3031, 0.5347], ["O", 0.798, 0.6723, 0.9049], ["Lu", 0.4661, 0.1401, 0.923], ["O", 0.6963, 0.3056, 0.9074], ["O", 0.4677, 0.2993, 0.9589], ["O", 0.6346, 0.0392, 0.6969], ["O", 0.9833, 0.7134, 0.8491], ["Lu", 0.465, 0.4061, 0.7754], ["O", 0.6432, 0.6207, 0.975], ["Lu", 0.9187, 0.1485, 0.7918], ["Al", 0.7992, 0.7309, 0.7502], ["O", 0.5088, 0.7359, 0.8758], ["O", 0.5015, 0.2945, 0.7265], ["O", 0.2402, 0.1099, 0.5799], ["Al", 0.9487, 0.7094, 0.9015], ["O", 0.7574, 0.8776, 0.7439], ["O", 0.1739, 0.7445, 0.5019], ["Al", 0.4869, 0.4721, 0.6335], ["Al", 0.9181, 0.1959, 0.6113], ["Al", 0.7597, 0.9346, 0.6027], ["Lu", 0.1471, 0.0566, 0.9258], ["Lu", 0.6791, 0.5625, 0.8018], ["O", 0.8126, 0.1518, 0.7377], ["O", 0.3181, 0.2494, 0.6424], ["O", 0.782, 0.4723, 0.9554], ["O", 0.2317, 0.9495, 0.9698], ["O", 0.7234, 0.8111, 0.58], ["O", 0.2209, 0.9305, 0.887], ["O", 0.916, 0.6315, 0.5409], ["O", 0.5049, 0.5864, 0.8205], ["Al", 0.7197, 0.9093, 0.7964], ["O", 0.0201, 0.2825, 0.6441], ["Al", 0.236, 0.8247, 0.8504], ["O", 0.391, 0.4229, 0.6684], ["Al", 0.3413, 0.7985, 0.7102], ["Lu", 0.6565, 0.2179, 0.7146], ["Al", 0.5825, 0.0683, 0.6488], ["O", 0.5484, 0.3407, 0.8336], ["O", 0.9038, 0.348, 0.7806], ["Lu", 0.0732, 0.7219, 0.7308], ["O", 0.5786, 0.9187, 0.7895], ["Lu", 0.4895, 0.7798, 0.8097], ["Al", 0.0193, 0.4788, 0.8808], ["O", 0.1552, 0.4314, 0.8781], ["O", 0.757, 0.3227, 0.6794], ["O", 0.7969, 0.8838, 0.6504], ["O", 0.8807, 0.13, 0.6585], ["O", 0.2697, 0.3516, 0.7246], ["O", 0.6226, 0.611, 0.562], ["Lu", 0.1554, 0.1516, 0.6315], ["Al", 0.9974, 0.9946, 0.5611], ["Al", 0.6929, 0.3017, 0.6328], ["Lu", 0.9544, 0.883, 0.8247], ["O", 0.8535, 0.9783, 0.5655], ["Lu", 0.9244, 0.267, 0.7043], ["O", 0.2989, 0.1248, 0.908], ["Al", 0.4871, 0.7364, 0.6384], ["O", 0.9632, 0.4987, 0.8322], ["Lu", 0.3033, 0.8328, 0.9357], ["O", 0.7635, 0.6247, 0.6303], ["Al", 0.6158, 0.7548, 0.5503], ["O", 0.1966, 0.0271, 0.7542], ["Al", 0.7408, 0.7508, 0.6579], ["Lu", 0.2507, 0.0313, 0.5228], ["O", 0.2092, 0.0239, 0.6704], ["O", 0.8676, 0.4149, 0.4977], ["Lu", 0.4025, 0.1489, 0.5923], ["O", 0.7472, 0.425, 0.8342], ["O", 0.3595, 0.8838, 0.8315], ["O", 0.6124, 0.4805, 0.7538], ["O", 0.4416, 0.0484, 0.6425], ["O", 0.6, 0.7793, 0.6707], ["O", 0.443, 0.7505, 0.7445], ["Al", 0.9531, 0.1818, 0.8981], ["O", 0.8172, 0.6953, 0.6989], ["O", 0.2363, 0.2063, 0.5064], ["Al", 0.6945, 0.5369, 0.5981], ["O", 0.746, 0.2397, 0.5155], ["O", 0.2485, 0.0937, 0.8297], ["Al", 0.3796, 0.2852, 0.6957], ["O", 0.7691, 0.4502, 0.5658], ["O", 0.195, 0.4713, 0.6488], ["O", 0.0911, 0.2093, 0.8988], ["O", 0.971, 0.0414, 0.9127], ["O", 0.9094, 0.3945, 0.8925], ["O", 0.3979, 0.3771, 0.4857], ["O", 0.0204, 0.0952, 0.5971], ["O", 0.5941, 0.1147, 0.9753], ["Al", 0.6484, 0.3845, 0.8684], ["O", 0.0619, 0.0267, 0.5134], ["O", 0.0369, 0.6841, 0.6696], ["O", 0.2771, 0.865, 0.5614], ["O", 0.9321, 0.7635, 0.7743], ["O", 0.3982, 0.443, 0.5918], ["O", 0.1783, 0.3403, 0.5914], ["O", 0.4943, 0.7867, 0.5891], ["Al", 0.0325, 0.5719, 0.5621], ["O", 0.2183, 0.6136, 0.7086], ["O", 0.4644, 0.78, 0.9554], ["O", 0.5949, 0.4843, 0.4962], ["O", 0.6169, 0.4239, 0.6194], ["O", 0.8886, 0.866, 0.4817], ["Lu", 0.8479, 0.9964, 0.7003], ["O", 0.9036, 0.2413, 0.9476], ["O", 0.2539, 0.7189, 0.8852], ["O", 0.2035, 0.8298, 0.7154], ["O", 0.0328, 0.0383, 0.8161], ["Al", 0.0808, 0.4021, 0.6256], ["O", 0.5902, 0.2113, 0.649], ["O", 0.732, 0.7901, 0.8284], ["O", 0.0767, 0.4744, 0.5244], ["O", 0.2778, 0.4461, 0.9586], ["O", 0.3377, 0.2888, 0.8082], ["O", 0.0369, 0.8555, 0.5634], ["O", 0.4639, 0.1178, 0.8577], ["O", 0.5188, 0.5992, 0.6503], ["O", 0.6167, 0.0761, 0.49], ["Lu", 0.651, 0.1314, 0.5506], ["Al", 0.7488, 0.7989, 0.8811], ["O", 0.8796, 0.8566, 0.8867], ["O", 0.3549, 0.7447, 0.6595], ["O", 0.1785, 0.6521, 0.975], ["O", 0.6528, 0.7014, 0.7587], ["O", 0.4307, 0.0225, 0.5492], ["O", 0.6603, 0.8714, 0.9102], ["Al", 0.8314, 0.3312, 0.5436], ["O", 0.9919, 0.7999, 0.9448], ["O", 0.8227, 0.9977, 0.8094], ["O", 0.0307, 0.5919, 0.9128], ["Al", 0.3455, 0.0175, 0.8643], ["O", 0.9567, 0.2763, 0.5621], ["Al", 0.1408, 0.9606, 0.7124], ["O", 0.6505, 0.0255, 0.6049], ["Al", 0.5265, 0.8417, 0.9118], ["Al", 0.8173, 0.349, 0.9295], ["Lu", 0.753, 0.5515, 0.5122], ["O", 0.044, 0.5769, 0.7665], ["Al", 0.8793, 0.3714, 0.8351], ["O", 0.8386, 0.5849, 0.7751], ["Al", 0.9074, 0.9257, 0.9327], ["O", 0.8154, 0.9565, 0.9688], ["O", 0.1066, 0.1225, 0.9869], ["Lu", 0.8727, 0.7963, 0.5416], ["O", 0.3995, 0.5281, 0.7395], ["O", 0.7771, 0.2425, 0.5949], ["Al", 0.3932, 0.3991, 0.9314], ["O", 0.3443, 0.1544, 0.7141], ["O", 0.9951, 0.5042, 0.6089], ["O", 0.4011, 0.5267, 0.9046], ["O", 0.141, 0.8551, 0.8127], ["O", 0.0035, 0.9331, 0.7132], ["O", 0.6208, 0.5238, 0.8905]]}, "definitions": "The barrier for holes is the channel's valence edge less the insulator's, and that for electrons is the insulator's conduction edge less the channel's. By our own rule, the glass's valence edge passes over one filled level for every 20 anions, which in oxides usually puts it 0.2 to 0.7 eV under the highest, and with nitrogen can put it further. Its conduction edge passes over up to as many empty levels that are spread over fewer than ten atoms.", "run_times": ["r²SCAN and HSE06 on the channel's crystal in our DFT code (8 atoms): 64 s on 16 vCPUs (AMD EPYC).", "melt, quench and vibrations of the glass with PET-MAD, 6 runs (115 atoms): 1,601 to 2,385 s each on 4 vCPUs (AMD EPYC, Intel Xeon).", "r²SCAN relaxation of the glass in our DFT code, 6 runs (115 atoms): 140 to 464 s each on 16 vCPUs (AMD EPYC, Intel Xeon).", "levels of the glass in our DFT code, once with HSE06 and twice with dielectric-dependent PBE0, 6 runs (115 atoms): 364 to 655 s each on 16 vCPUs (AMD EPYC, Intel Xeon).", "melt and quench of the insulator on the channel with PET-MAD, 10 runs (270 atoms): 720 to 1,387 s each on 16 vCPUs (AMD EPYC, Intel Xeon).", "r²SCAN relaxation of the stack in our DFT code, 10 runs (270 atoms): 341 to 865 s each on 16 vCPUs (AMD EPYC, Intel Xeon)."]}